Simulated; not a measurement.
{"formula": "TlInTe2", "space_group": "I4/mcm", "property": "the gap and the moments in HISS, a hybrid with two range separations", "method": {"name": "a middle-range hybrid, starting from the crystal as relaxed in r²SCAN+rVV10", "program": "dft", "run_in": "HISS", "in_general": "HISS has exact exchange only at middle range (Lucero et al., 2012). Spin–orbit coupling and zero-point motion are left out. Allowing for those, in our tests it usually beat HSE06 in main-group semiconductors above 1.5 eV (tetrahedral ones mostly within 0.3), copper and silver halides, and wide-gap ionic crystals, though there it stays too narrow. Narrower gaps were too wide, and transition-metal oxides' by up to 3 eV. The DFT code gives the levels and the moments, and our own scripts find the band edges among them.", "caveats": ["Spin–orbit coupling, which is left out, may narrow this gap. In our tests on 202 insulators with thallium, pooled over methods from PBE and r²SCAN to hybrids and G₀W₀, it took 0.15 eV off the gap in the median, and up to 1.0.", "The authors of HISS fitted its three parameters partly to the band gaps of a small set of solids, and this crystal may have been among them."]}, "notes": ["The DFT code calculated the crystal as relaxed in r²SCAN+rVV10, with no atom moved, in HISS, which has exact exchange only at middle range, on PBE: at most 36%, where two electrons are 0.8 Å apart, and none where they meet or are far apart."], "values": {"band_gap_by_HISS_in_eV": 1.1, "excess_of_the_least_direct_gap_over_the_band_gap_by_HISS_in_eV": 0.09}, "structure": {"cell": {"a": 8.525, "c": 7.22}, "sites": [["Tl", "4a", 0, 0, 0.25], ["In", "4b", 0, 0.5, 0.25], ["Te", "8h", 0.1803, 0.6803, 0]], "relaxed_in": "r²SCAN+rVV10", "starting_structure": "a measured one from the Crystallography Open Database"}, "notes_on_the_results": {"notes": ["Band gap (HISS): 1.10 eV, indirect, from the zone-boundary point k = (1, 0, 0) to a point near k = (0.5, 0.5, 0.26). The least direct gap is 1.19 eV, at a point near k = (1, 0, 0.11). Spin–orbit coupling, which is left out, may narrow this gap. In our tests on 202 insulators with thallium, pooled over methods from PBE and r²SCAN to hybrids and G₀W₀, it took 0.15 eV off the gap in the median, and up to 1.0. r²SCAN+rVV10's own gap is 0.71 eV, and its least direct gap is 0.93 eV. Here k is in the reciprocal axes of the conventional cell."]}, "run_times": {"this_calculation": ["HISS single point with band energies (8 atoms, 4×4×4 k-mesh, bands at 4 k-points): 75 s on 16 vCPUs (AMD EPYC)."]}}